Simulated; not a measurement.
{"formula": "BaCu(PO4)Cl", "space_group": "P2_12_12_1", "property": "electric field gradients and quadrupole couplings", "method": {"name": "r²SCAN+U (U = 3 eV on Cu)", "program": "dft", "known_error": "In our tests on 74 crystals, none a known magnet or with a U, 83 quadrupole couplings lay typically 10% from the measured ones, but small ones can be far off, and in four salts with nearly degenerate d orbitals Fe's Mössbauer splittings were mostly 1.6 to 3 times too large."}, "notes": ["The gradients are for atoms at rest. Vzz is the tensor's principal value of largest size. A coupling is the size of eQVzz/h, for the isotope's tabulated quadrupole moment Q (Stone, IAEA, INDC(NDS)-0833, 2021). A site's number counts its element's sites in the structure's order.", "The gradients are those of the magnetic state, whose order, uneven filling of the orbitals or slight distortion can give a site a gradient or an asymmetry that the structure's symmetry forbids. Where it makes a site's atoms differ, the largest is given. An NQR line leaves out the hyperfine field of that order, which would split it.", "The remaining notes are on the crystal's structure and ground state.", "In our tests on ten oxides and oxychlorides of divalent Cu, the gap in r²SCAN with a U missed measured ones by 0.4 eV on average, and was from 1.0 too narrow to 0.4 too wide.", "r²SCAN+U can choose the wrong magnetic order, or give one to a crystal that really has none."], "caution": "Some of these results are doubtful; see the notes after them.", "structure": {"cell": {"a": 7.293, "b": 7.884, "c": 8.691}, "sites": [["Ba", "4a", 0.1271, 0.0138, 0.2067], ["Cu", "4a", 0.1346, 0.4904, 0.6787], ["P", "4a", 0.1269, 0.6857, 0.9193], ["O", "4a", 0.0259, 0.0807, 0.6566], ["O", "4a", 0.0794, 0.8771, 0.9157], ["O", "4a", 0.1627, 0.6391, 0.0883], ["O", "4a", 0.2058, 0.3491, 0.3135], ["Cl", "4a", 0.1659, 0.7336, 0.465]], "relaxed_in": "r²SCAN+U (U = 3 eV on Cu)", "starting_structure": "a calculated one from the Materials Project"}, "values": {"sites": {"Ba": {"Vzz_1e21_V_per_m2": -6.84, "asymmetry": 0.54, "isotope": "137Ba", "quadrupole_coupling_size_MHz": 39.0, "highest_NQR_line_MHz": 20.4}, "Cu": {"Vzz_1e21_V_per_m2": -17.8, "asymmetry": 0.13, "Vzz_axis": "at 77° to its shortest bond (to O)", "isotope": "63Cu", "quadrupole_coupling_size_MHz": 94.6, "highest_NQR_line_MHz": 47.4}, "P": {"Vzz_1e21_V_per_m2": -1.16, "asymmetry": 0.51}, "O1": {"Vzz_1e21_V_per_m2": -7.58, "asymmetry": 0.89, "isotope": "17O", "quadrupole_coupling_size_MHz": 4.69, "highest_NQR_line_MHz": 1.26}, "O2": {"Vzz_1e21_V_per_m2": 9.01, "asymmetry": 0.5, "isotope": "17O", "quadrupole_coupling_size_MHz": 5.58, "highest_NQR_line_MHz": 1.6}, "O3": {"Vzz_1e21_V_per_m2": 9.13, "asymmetry": 0.47, "isotope": "17O", "quadrupole_coupling_size_MHz": 5.65, "highest_NQR_line_MHz": 1.63}, "O4": {"Vzz_1e21_V_per_m2": 7.24, "asymmetry": 0.96, "isotope": "17O", "quadrupole_coupling_size_MHz": 4.48, "highest_NQR_line_MHz": 1.19}, "Cl": {"Vzz_1e21_V_per_m2": -4.58, "asymmetry": 0.91, "isotope": "35Cl", "quadrupole_coupling_size_MHz": 9.05, "highest_NQR_line_MHz": 5.11}}}, "ground_state": {"method": "r²SCAN+U", "program": "dft", "energy_above_hull_meV_per_atom": 0, "magnetic_order": "antiferromagnetic"}, "notes_on_the_results": {"notes": ["Among the atoms of Cu, Vzz lies along 4 different directions.", "By Löwdin's projections, Cu's d orbitals hold 9.26 electrons, and dxy + dx²−y² − (dxz + dyz)/2 − dz² is −0.68, with z along the axis of Vzz. These counts move charge from anions to cations, so they compare only between sites with like neighbours, and to about 0.03 electron. A positive imbalance makes Vzz more positive, but uneven p orbitals, which aren't counted, often outweigh it.", "Where the asymmetry is near 1, Vzz's sign and axis say little.", "The remaining notes are on the crystal's structure and ground state.", "The electrons with a U may settle in several states, and this is the lowest that a search found in this cell."]}, "run_times": {"this_property": ["r²SCAN+U single point with electric field gradients (32 atoms, 96 k-points, spin-polarised): 2.0 min on 16 vCPUs (AMD EPYC).", "r²SCAN+U single point (32 atoms, 96 k-points, spin-polarised): 2.5 min on 16 vCPUs (AMD EPYC).", "Together these used 73 vCPU-minutes."]}}